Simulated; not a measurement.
{"formula": "TiNiRh4Zn2", "space_group": "P4/mmm", "property": "orbital make-up of the electronic states", "method": {"name": "r²SCAN, with Löwdin's projections of the states", "program": "our DFT code", "known_error": "In our tests on 61 crystals, our DFT code and VASP agreed within 0.05 eV on a centre and 1 point on a share nine times in ten, but another choice of orbitals often changes a share by 10 to 60% of itself, and typically moves a centre by 0.1 eV, or by 0.3 for an early metal's d and 0.7 for a metal's p."}, "notes": ["Our DFT code projects the states on free atoms' orbitals, made orthogonal by Löwdin's method, and our own script averages over energy, so counts and shares are approximate.", "A shell's centre is the mean energy of the middle 80% of its filled states, over all its element's atoms, and its marks are the means around their 10% and 90% points. Its count includes its share of the bonds, so a formally empty shell has one too.", "In our tests against measurement (in arXiv:1505.05245 and arXiv:2007.11150), r²SCAN put the d states of Zn and Cd 1.6 to 3.2 eV too high.", "Energies are from the Fermi level, and states are counted down to −12 eV, or −17 for Ti 3d and Zn 3d. A shell may have gaps between its marks, so its centre is a mean and needn't be a level. Weight in a distant band can pull a mark far out, and the centre too.", "Densities of states are of both spins, and are converged to about 5%, except beside narrow peaks and in dips. Those at the Fermi level are averaged over about 0.1 eV, so beside a steep edge they take in its tail.", "The rest of the states lies in shells that aren't named, such as most elements' outer s, or in no orbital, as between the atoms. Most metals' empty p shells aren't projected on, so their neighbours' counts and shares take in part of that weight.", "The remaining notes are on the crystal's structure and ground state.", "r²SCAN can give a metal moments that are too large, or that the real one lacks, and can choose the wrong order."], "structure": {"cell": {"a": 4.229, "c": 5.969}, "sites": [["Ti", "1a", 0, 0, 0], ["Ni", "1d", 0.5, 0.5, 0.5], ["Rh", "4i", 0, 0.5, 0.2549], ["Zn", "1b", 0, 0, 0.5], ["Zn", "1c", 0.5, 0.5, 0]], "relaxed_in": "r²SCAN", "starting_structure": "a calculated one from the Open Quantum Materials Database"}, "values": {"filled_shells": {"Ti 3d": {"electrons_per_atom": 2.8, "centre_eV": -2.64, "lower_mark_eV": -5.0, "upper_mark_eV": -0.7}, "Ni 3d": {"electrons_per_atom": 8.6, "centre_eV": -2.38, "lower_mark_eV": -4.1, "upper_mark_eV": -0.8}, "Rh 4d": {"electrons_per_atom": 8.5, "centre_eV": -2.57, "lower_mark_eV": -4.8, "upper_mark_eV": -0.9}, "Zn 3d": {"electrons_per_atom": 10.0, "centre_eV": -6.92, "lower_mark_eV": -7.1, "upper_mark_eV": -6.0}}, "states_at_the_fermi_level_per_eV_per_atom": 0.22, "mean_states_per_eV_per_atom_in_ranges_from_the_fermi_level": {"−1.5 to 0 eV": 1.09, "−0.3 to 0 eV": 0.35, "0 to 0.3 eV": 0.26, "0 to 1.5 eV": 0.47}, "shares_at_the_fermi_level_percent": {"Rh 4d": 50, "Ti 3d": 14, "Ni 3d": 9, "Zn 3d": 1, "the rest": 27}, "states_at_the_fermi_level_per_eV_per_atom_of_its_element": {"Ti 3d": 0.25, "Ni 3d": 0.15, "Rh 4d": 0.22, "Zn 3d": 0.007}}, "ground_state": {"method": "r²SCAN", "program": "our DFT code", "energy_above_hull_meV_per_atom": 30, "magnetic_order": "ferromagnetic"}, "notes_on_the_results": {"notes": ["Within 1.5 eV of the Fermi level the density of states, per eV and atom and averaged over about 0.1 eV, is highest (1.58) at −1.45 eV. Within 1.5 eV of the Fermi level it is lowest (0.19) at +0.10 eV."]}, "run_times": {"this_property": ["Our DFT code, r²SCAN single point with density of states (8 atoms, 486 k-points, 2,816-point k-mesh for the density of states, spin-polarised): 35 s on 16 vCPUs (AMD EPYC)."]}}